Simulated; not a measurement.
{"formula": "Ba3SrSn2", "space_group": "Ibam", "property": "band gap", "method": {"name": "HSE06, without phonons or spin–orbit coupling, but for the values that name the coupling", "program": "dft", "known_error": "In our tests on 27 semiconductors to which it gave under 1 eV, HSE06 missed the measured gap by 0.2 eV on average."}, "notes": ["The change that spin–orbit coupling makes to the gap is from HSE06 made self-consistent with it.", "In our tests on 16 gaps under 4 eV, HSE06 with the coupling was 0.2 eV narrower than measured on average, and it can be 1 eV narrower in an ionic crystal.", "The remaining notes are on the crystal's structure and ground state.", "The ground state's two gaps alone don't show whether spin–orbit coupling has inverted the bands."], "caution": "Some of these results are doubtful; see the notes after them.", "structure": {"cell": {"a": 7.853, "b": 17.577, "c": 7.721}, "sites": [["Ba", "4a", 0, 0, 0.25], ["Ba", "8j", 0.2313, 0.3152, 0], ["Sr", "4b", 0.5, 0, 0.25], ["Sn", "8j", 0.2376, 0.6201, 0]], "relaxed_in": "r²SCAN", "starting_structure": "a calculated one from the Alexandria database"}, "values": {"band_gap_eV": 0.37, "gap_type": "direct", "valence_top_at": "Γ", "conduction_bottom_at": "Γ", "least_direct_gap_eV": 0.37, "band_gap_with_spin_orbit_eV": 0.27, "least_direct_gap_with_spin_orbit_eV": 0.27}, "ground_state": {"method": "r²SCAN", "program": "dft", "energy_above_hull_meV_per_atom": 66, "band_gap_eV": 0.23, "band_gap_with_spin_orbit_eV": 0.14, "magnetic_order": "none"}, "notes_on_the_results": {"notes": ["In so narrow a gap the coupling may have inverted the bands, which this calculation doesn't check."]}, "run_times": {"this_property": ["HSE06 single point with band energies, 3 runs (12 atoms, 32 k-points): from 27 s to 32 s (both of those: bands at 4 k-points) on 32 vCPUs (AMD EPYC), summing to 88 s.", "HSE06 single point with band energies, 6 runs (12 atoms): from 20 s (9 k-points, bands at 4 k-points) to 39 s (3×3×3 k-mesh, bands at 4 k-points) on 16 vCPUs (AMD EPYC), summing to 2.8 min.", "HSE06+SOC single point (12 atoms, 3×3×3 k-mesh): 88 s on 32 vCPUs (AMD EPYC).", "HSE06+SOC single point with band energies, 2 runs (12 atoms, 3×3×3 k-mesh, bands at 4 k-points): 2.1 to 2.2 min each on 32 vCPUs (AMD EPYC).", "Together these used 4.6 vCPU-hours."]}}